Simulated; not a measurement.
{"formula": "Ti3Nb3Ge4", "space_group": "Amm2", "property": "relaxed structure and formation energy", "method": {"name": "r²SCAN", "program": "dft", "known_error": "On alloys and other crystals with few anions or none in our tests, it missed measured formation enthalpies by 0.05 eV per atom and volumes by 1.5% on average. Its competing phases and elements may have used any of our builds. Put on one zero, their energies agreed within 0.13 meV per atom in nine of ten, but about one magnetic run in fifty ended in another state."}, "notes": ["A learned potential took the relaxation's first steps, and DFT finished it. No distortion of lower symmetry was looked for, except any that an order of spins or orbitals brings, so the crystal may be unstable against one.", "The hull is built from a list of measured and predicted phases of these elements, in the same method. Most of those were relaxed by a learned potential and then loosely by DFT, which in a few left the potential's cell as it was.", "In our tests the cohesive energies of 22 transition metals missed by 0.4 eV per atom on average, and a compound carries its elements' errors in proportion.", "The states at the Fermi level are averaged over about 0.1 eV.", "A label such as Ti1 counts that element's sites, in the structure's order.", "The formation energy is relative to ω-Ti (lower in r²SCAN than its usual form), bcc Nb and diamond Ge.", "Our list of phases has no other structure of this formula, so none was compared."], "structure": {"cell": {"a": 3.511, "b": 9.609, "c": 9.666}, "sites": [["Ti", "2a", 0, 0, 0], ["Ti", "4d", 0, 0.1701, 0.3301], ["Nb", "2a", 0, 0, 0.6593], ["Nb", "4e", 0.5, 0.2493, 0.581], ["Ge", "2b", 0.5, 0, 0.1978], ["Ge", "2b", 0.5, 0, 0.4567], ["Ge", "4e", 0.5, 0.1325, 0.8333]], "relaxed_in": "r²SCAN", "before_relaxation": {"source": "a guess, made by putting other elements into another crystal's structure, and relaxing or resizing it with learned potentials", "space_group": "Amm2", "cell": {"a": 3.513, "b": 9.59, "c": 9.657}, "sites": [["Ti", "2a", 0, 0, 0], ["Ti", "4d", 0, 0.1718, 0.327], ["Nb", "2a", 0, 0, 0.6549], ["Nb", "4e", 0.5, 0.2486, 0.5787], ["Ge", "2b", 0.5, 0, 0.1951], ["Ge", "2b", 0.5, 0, 0.4539], ["Ge", "4e", 0.5, 0.1322, 0.8305]]}}, "values": {"formation_energy_eV_per_atom": -0.648, "energy_above_hull_meV_per_atom": 22, "cohesive_energy_eV_per_atom": 5.53, "band_gap_eV": 0.0, "states_at_fermi_level_per_eV_per_atom": 0.36, "unenhanced_sommerfeld_coefficient_mJ_per_K2_per_mol_of_atoms": 0.85, "density_g_per_cm3": 7.26, "volume_Å3_per_atom": 16.3, "magnetic_order": "none", "dimensions_of_bonding": 3, "is_polar": true, "nearest_neighbours_Å": {"Ge–Ge": 2.5, "Ti–Ge": 2.58, "Nb–Ge": 2.63}, "neighbours": {"Ti1": "6 Ge (2 at 2.60 and 4 at 2.70 Å) and 5 Nb (4 at 3.08 and 1 at 3.29 Å)", "Ti2": "6 Ge (2 at 2.58, 2 at 2.69 and 2 at 2.72 Å), 4 Nb (2 at 3.08 and 2 at 3.09 Å) and 1 Ti at 3.27 Å", "Nb1": "6 Ge (2 at 2.63 and 4 at 2.74 Å), 4 Nb at 3.06 Å and 1 Ti at 3.29 Å", "Nb2": "4 Ge (1 at 2.65, 1 at 2.66 and 2 at 2.68 Å), 4 Nb (2 at 3.06 and 2 at 3.51 Å) and 6 Ti (4 at 3.08 and 2 at 3.09 Å)", "Ge1": "1 Ge at 2.50 Å, 6 Ti (2 at 2.60 and 4 at 2.72 Å) and 2 Nb at 2.66 Å", "Ge2 and Ge3": "1 Ge at 2.50 to 2.55 Å, 4 Nb at 2.63 to 2.74 Å and 4 Ti at 2.58 to 2.70 Å"}, "lowest_mixture_of_other_formulas": [{"formula": "Ti3Nb7Ge6", "space_group": "Cm", "share_of_atoms": 0.64, "formation_energy_eV_per_atom": -0.641, "structure_is_from": "our own calculations"}, {"formula": "Ti5Ge4", "space_group": "Pnma", "share_of_atoms": 0.18, "formation_energy_eV_per_atom": -0.737, "structure_is_from": "the Materials Project"}, {"formula": "Ti4NbGe4", "space_group": "Pnma", "share_of_atoms": 0.18, "formation_energy_eV_per_atom": -0.708, "structure_is_by_analogy": true}], "energy_above_that_mixture_meV_per_atom": 22}, "notes_on_the_results": {"notes": ["The relaxed crystal is itself among the listed phases, one built by analogy with a form of Ti₃Ta₃Ge₄.", "No lower state came from starting with parallel spins."]}, "run_times": {"relaxation_and_ground_state": ["The learned potential PET-MAD, first guess at the structure, which DFT may not use (10 atoms): 9 s on 4 vCPUs (Intel Xeon).", "r²SCAN single point, 5 runs (10 atoms): from 13 s (192 k-points, light settings) to 32 s (500 k-points) on 4 vCPUs (AMD EPYC), summing to 1.8 min.", "r²SCAN relaxation (10 atoms, 224 k-points, 5 steps): 12 s on 16 vCPUs (AMD EPYC).", "r²SCAN single point with band energies (10 atoms, 256 k-points, bands at 233 k-points): 18 s on 16 vCPUs (AMD EPYC).", "Together these used 16 vCPU-minutes."]}}